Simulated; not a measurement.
{"formula": "SrAgAsO4", "space_group": "Cmcm", "property": "refractive index and optical absorption", "method": {"name": "r²SCAN by independent particles, moved to HSE06's gap, without excitons, local fields, phonons or spin–orbit coupling", "program": "dft", "known_error": "In our tests on 54 crystals with direct gaps over 1.2 eV, it missed the refractive index measured below the gap by 3% on average, while Abbe numbers were about a quarter too high, and absorption near the edge was often only half the measured."}, "notes": ["The onsets share the error of HSE06's gap. In our tests on 80 compounds of Cu or Ag, HSE06 missed the measured gap by 0.35 eV on average, and was usually too narrow.", "The remaining notes are on the crystal's structure and ground state.", "r²SCAN puts Cu's and Ag's filled d levels too high, so such a compound's gap is typically 0.8 to 1.5 eV too narrow, and can close."], "structure": {"cell": {"a": 6.1, "b": 9.677, "c": 7.206}, "sites": [["Ag", "4c", 0, 0.3146, 0.25], ["Sr", "4a", 0, 0, 0], ["As", "4c", 0, 0.647, 0.25], ["O", "8f", 0, 0.2521, 0.5593], ["O", "8g", 0.2231, 0.541, 0.25]], "relaxed_in": "r²SCAN", "starting_structure": "a calculated one, made by putting other elements into a structure from the Materials Project or the Crystallography Open Database and relaxing it with the learned potential PET-OMat"}, "values": {"refractive_index_at_long_wavelengths": 1.8, "electronic_permittivity": 3.24, "refractive_index_at_589_nm": 1.83, "refractive_index_at_589_nm_by_polarisation": {"along a": 1.8, "along b": 1.84, "along c": 1.85}, "birefringence_at_long_wavelengths": 0.051, "birefringence_at_589_nm": 0.058, "abbe_number": 38, "onset_of_direct_absorption_at_1_per_μm_eV": 4.27, "onset_above_band_gap_eV": 1.15, "onset_of_direct_absorption_at_10_per_μm_eV": 5.33, "direct_absorption_at_589_nm_per_μm": 0, "efficiency_of_an_ideal_solar_cell_0.5_μm_thick_by_direct_absorption_percent": 0.0}, "ground_state": {"method": "r²SCAN", "program": "dft", "energy_above_hull_meV_per_atom": 37, "magnetic_order": "none"}, "notes_on_the_results": {"notes": ["Every transition is moved up by 1.32 eV, which makes the least direct gap 4.11 eV, as in HSE06. The band gap in HSE06 is 3.12 eV, and without phonons nothing is absorbed between the two.", "The transition across r²SCAN's least direct gap, at Γ, is forbidden or nearly so: its Kane energy 2|p|²/m is under 0.01 eV. The first transition at that point whose mean Kane energy is 1 eV or more lies 0.96 eV higher.", "The polarisations' onsets lie close together: their spread, from where one reaches 1 per μm to where all do, is 0.03 eV.", "Up to 11 eV, the mean ε₂, smoothed, has a peak of 3.4 at 9.6 eV.", "Sunlight (AM1.5G) offers 1.3 mA/cm² above the band gap of 3.12 eV, of which a film 500 nm thick on a mirror, with no reflection at its front, absorbs 0.0 by direct transitions. With only the radiative loss of a perfect absorber with that gap, a film's efficiency would be 0.0%. With so indirect a gap a real film also absorbs with a phonon's help, as silicon does, and could be far more efficient."]}, "run_times": {"this_property": ["HSE06 single point with band energies (14 atoms, 48 k-points, bands at 3 k-points): 27 s on 16 vCPUs (AMD EPYC).", "r²SCAN single point with independent-particle optics, 2 runs (14 atoms, 96 k-points): 18 s (1 k-point for the optics, 34 empty bands) and 6.7 min (55 empty bands) on 4 vCPUs (AMD EPYC).", "Together these used 35 vCPU-minutes."]}}